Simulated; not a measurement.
{"formula": "Pd13Ge2", "space_group": "P-1", "property": "orbital make-up of the electronic states", "method": {"name": "r²SCAN, with Löwdin's projections of the states", "program": "our DFT code", "known_error": "In our tests on 61 crystals, our DFT code and VASP agreed within 0.05 eV on a centre and 1 point on a share nine times in ten, but another choice of orbitals often changes a share by 10 to 60% of itself, and typically moves a centre by 0.1 eV, or by 0.3 for an early metal's d and 0.7 for a metal's p."}, "notes": ["Our DFT code projects the states on free atoms' orbitals, made orthogonal by Löwdin's method, and our own script averages over energy, so counts and shares are approximate.", "A shell's centre is the mean energy of the middle 80% of its filled states, over all its element's atoms, and its marks are the means around their 10% and 90% points. Its count includes its share of the bonds, so a formally empty shell has one too.", "Energies are from the Fermi level, and states are counted down to −12 eV, or −17 for Ge 4s and Ge 4p. A shell may have gaps between its marks, so its centre is a mean and needn't be a level. Weight in a distant band can pull a mark far out, and the centre too.", "Densities of states are of both spins, and are converged to about 5%, except beside narrow peaks and in dips. Those at the Fermi level are averaged over about 0.1 eV, so beside a steep edge they take in its tail.", "The rest of the states lies in shells that aren't named, such as most elements' outer s, or in no orbital, as between the atoms. Most metals' empty p shells aren't projected on, so their neighbours' counts and shares take in part of that weight."], "values": {"filled_shells": {"Pd 4d": {"electrons_per_atom": 9.3, "centre_eV": -2.55, "lower_mark_eV": -4.6, "upper_mark_eV": -0.6}, "Ge 4s": {"electrons_per_atom": 1.4, "centre_eV": -9.56, "lower_mark_eV": -10.6, "upper_mark_eV": -3.2}, "Ge 4p": {"electrons_per_atom": 2.5, "centre_eV": -4.51, "lower_mark_eV": -6.0, "upper_mark_eV": -1.4}}, "states_at_the_fermi_level_per_eV_per_atom": 0.65, "mean_states_per_eV_per_atom_in_ranges_from_the_fermi_level": {"−1.5 to 0 eV": 1.63, "−0.3 to 0 eV": 1.11, "0 to 0.3 eV": 0.46, "0 to 1.5 eV": 0.37}, "shares_at_the_fermi_level_percent": {"Pd 4d": 85, "Ge 4p": 4, "Ge 4s": 2, "the rest": 9}, "states_at_the_fermi_level_per_eV_per_atom_of_its_element": {"Pd 4d": 0.64, "Ge 4s": 0.089, "Ge 4p": 0.22}}, "structure": {"cell": {"a": 5.027, "b": 6.525, "c": 7.48, "alpha": 69.4, "beta": 78.65, "gamma": 80.85}, "sites": [["Pd", "1a", 0, 0, 0], ["Pd", "2i", 0.054, 0.4179, 0.7069], ["Pd", "2i", 0.2144, 0.1801, 0.2214], ["Pd", "2i", 0.252, 0.5949, 0.9465], ["Pd", "2i", 0.2759, 0.0005, 0.6457], ["Pd", "2i", 0.4432, 0.3889, 0.3932], ["Pd", "2i", 0.4797, 0.8021, 0.1409], ["Ge", "2i", 0.1614, 0.7846, 0.4466]], "relaxed_in": "r²SCAN", "starting_structure": "a calculated one from the Alexandria database"}, "ground_state": {"method": "r²SCAN", "program": "our DFT code", "energy_above_hull_meV_per_atom": 32, "magnetic_order": "none"}, "notes_on_the_results": {"notes": ["Within 1.5 eV of the Fermi level the density of states, per eV and atom and averaged over about 0.1 eV, is highest (1.98) at −0.60 eV. Within 1.5 eV of the Fermi level it is lowest (0.28) at the upper end of that range."]}, "run_times": {"this_property": ["Our DFT code, r²SCAN single point with density of states (15 atoms, 210 k-points, 1,540-point k-mesh for the density of states): 2.3 min on 16 vCPUs (AMD EPYC)."]}}